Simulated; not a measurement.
{"material": "P6₃/m Ti₃Se₄(10-10) on Pa-3 CuS₂(110)", "family": "joints between two conductors", "design": {"substrate": "CuS2", "film": "Ti3Se4", "fit": 1}, "method": "One abrupt interface between two stoichiometric slabs in vacuum, at 0 K, with the film strained to the substrate. Indices are on the axes of each space group's standard setting. Each crystal was relaxed beforehand in r²SCAN+rVV10 in VASP. The learned potential PET-MAD ranked its faces and endings, and with D3 chose the arrangement, and but for magnetic metals and some other magnets set the film's thinning and inner displacements and each slab's far face, which DFT holds as they are. r²SCAN+rVV10 in our DFT code (PAW, 480 eV, dipole correction) relaxed up to 6 Å on each side of the interface, and the same atoms of each slab alone, for up to three pairs of endings. The values are those of the pair with the highest work of separation less the cost of its two cuts, which is the potential's less what the bare slabs gain in DFT.", "check_against_measurements": {"summary": "The works were compared with published values for 30 pairs. The 6 pairs of solid elements, whose values rest on estimated surface energies, were 0.27 J/m² off (root mean square), but the 24 of a metal on a carbide, nitride or boride, mostly measured as liquid drops and then raised by 28% (the median by which the solid metals' calculated surface energies exceed their liquids' measured surface tensions), were 1.3 J/m² too high on average, and their differences hardly beat predicting none (1.15 against 1.26 J/m²). The work functions of 41 faces, nearly all of elements, were 0.31 eV off, and 0.11 eV too low on average. Works between other compounds, and the distance, are unchecked. About a fifth of the library was added after this comparison: most of its magnets, ordered alloys and semimetals, every crystal of over 24 atoms, and those with Pr, Nd or a noble gas.", "properties": {"work of separation": {"bar": "missed, with an error in a change of 1.18 J/m², against a bar of 0.45 and 1.44 for predicting no change", "least_change_taken_as_resolved": "1.45 J/m²"}, "contact potential": {"bar": "missed, with an error in a change of 0.41 eV, against a bar of 0.30 and 0.82 for predicting no change", "least_change_taken_as_resolved": "0.45 eV"}}}, "warnings": ["Nothing tests how far the two crystals would react in time, or whether this interface could be grown. Other faces, endings or oxygen contents can give very different values."], "caution": "Some of these results are doubtful; see the notes after them.", "substrate": {"formula": "CuS2", "space_group": "Pa-3", "lattice_lengths_A": [5.761, 5.761, 5.761], "face": "(110)", "cells_in_the_ending": 1, "outer_planes_before_relaxing": "S, Cu₂S₂ at 0.8 Å, S at 1.6 Å, S at 2.0 Å", "on_the_relaxed_bare_face": "each element's outermost atom lies at a depth of 0.0 Å for S and 1.1 Å for Cu", "bare_work_function_eV": 5.44}, "film": {"formula": "Ti3Se4", "space_group": "P6_3/m", "lattice_lengths_A": [9.857, 9.857, 3.568], "face": "(10-10)", "cells_in_the_ending": 1, "outer_planes_before_relaxing": "Ti, Se at 0.7 Å, Se at 1.5 Å, Ti at 2.2 Å", "on_the_relaxed_bare_face": "each element's outermost atom lies at a depth of 0.0 Å for Ti and 0.3 Å for Se", "note": "The lattice lengths are the unstrained crystal's, and the bare levels the strained film's.", "bare_work_function_eV": 3.63}, "fit": "4 cells of Ti₃Se₄(10-10) on 3 of CuS₂(110), with [1-210] along [1-11], in 140.8 Å² and 220 atoms; the film is strained by +1.2% and −1.1% in the plane and +0.1% along its normal", "values": {"work_of_separation_J_per_m2": 1.88, "shortest_distance_across_A": 2.28, "contact_potential_eV": -1.81}, "standard_errors": {}, "definitions": {"work_of_separation_J_per_m2": "The energy to part the interface into two relaxed slabs, with the film still strained.", "shortest_distance_across_A": "The shortest distance between an atom of the substrate and one of the film.", "contact_potential_eV": "The film's work function less the substrate's, on the bare faces that join."}, "search": ["the learned potential PET-MAD, with D3's dispersion, relaxed 96 placings of 3 pairs of endings, and has a work of separation of 1.95 J/m² for this one", "CuS₂ ends, before relaxing and in one cell of its face, in S, Cu₂S₂ at 0.8 Å, S at 1.6 Å, S at 2.0 Å", "Ti₃Se₄ ends, before relaxing and in one cell of its face, in Ti, Se at 0.7 Å, Se at 1.5 Å, Ti at 2.2 Å"], "other_endings": ["in the same DFT with Ti₃Se₄ ending in Se, Ti at 1.5 Å, Se₂ at 3.1 Å, which ranks 0.91 J/m² behind: contact potential −0.43 eV and work of separation 1.01 J/m², with a bare work function of 5.01 eV for Ti₃Se₄ and Ti–S nearest across (its joined cell's furthest atom, of Se, moved 4.01 Å; less sure, for a rearranged joined cell)", "in the same DFT with Ti₃Se₄ ending in Se₂, TiSe at 0.4 Å, Ti₂ at 1.7 Å, TiSe₂ at 3.0 Å, which ranks 1.42 J/m² behind: contact potential −0.77 eV and work of separation 0.48 J/m², with a bare work function of 4.68 eV for Ti₃Se₄ and Ti–S nearest across (its joined cell's furthest atom, of Ti, moved 0.63 Å)"], "bonding": "shortest distance across 2.28 Å (Ti–S, the film's atom first); contacts within 1.17 times their covalent radii and 0.7 Å of both atoms' shortest: Ti–S 7.8 per nm² at 2.28–2.91 Å, Ti–Cu 1.4 per nm² at 2.71–2.78 Å", "structure": {"cell_A": [[5.761, 8.147, 0.0], [-11.521, 8.147, 0.0], [0.0, 0.0, 43.2]], "symbols": "S Cu Cu S S S S Cu Cu S S S S Cu Cu S S S S Cu Cu S S S S Cu Cu S S S S Cu Cu S S S S Cu Cu S S S S Cu Cu S S S S Cu Cu S S S S Cu Cu S S S S Cu Cu S S S S Cu Cu S S S S Cu Cu S S S S Cu Cu S S S S Cu Cu S S S S Cu Cu S S S S Cu Cu S S S S Cu Cu S S S Se Se Se Ti Ti Ti Ti Se Se Se Ti Se Se Ti Se Se Se Ti Ti Ti Ti Se Se Se Ti Se Se Ti Se Se Se Ti Ti Ti Ti Se Se Se Ti Se Se Ti Se Se Se Ti Ti Ti Ti Se Se Se Ti Se Se Ti Se Se Se Ti Ti Ti Ti Se Se Se Ti Se Se Ti Se Se Se Ti Ti Ti Ti Se Se Se Ti Se Se Ti Se Se Se Ti Ti Ti Ti Se Se Se Ti Se Se Ti Se Se Se Ti Ti Ti Ti Se Se Se Ti Se Se Ti", "substrate_atoms": 108, "positions_from_the_learned_potential_A": [[-6.59, 6.2, 7.17], [-2.84, 10.26, 8.5], [-8.57, 6.08, 8.33], [-0.66, 9.43, 8.08], [-5.09, 10.95, 8.06], [-5.21, 14.32, 8.66], [-2.23, 12.26, 9.29], [-5.8, 8.14, 10.05], [-5.67, 12.26, 10.03], [-3.52, 8.92, 10.15], [-8.05, 7.31, 10.17], [-3.45, 12.24, 10.93], [-0.59, 10.19, 11.27], [-2.87, 14.25, 12.15], [-2.89, 10.2, 12.12], [-6.32, 5.26, 12.1], [-5.18, 15.08, 12.1], [-5.18, 10.18, 12.92], [-2.3, 8.15, 13.31], [-5.75, 12.2, 14.08], [-5.8, 8.13, 14.13], [-3.44, 13.04, 14.15], [-2.3, 11.37, 14.21], [-3.52, 8.08, 14.92], [-6.36, 6.04, 15.33], [-3.02, 10.01, 16.1], [-8.55, 6.3, 16.07], [-0.64, 9.42, 16.14], [-5.17, 10.98, 16.12], [-5.02, 14.24, 16.71], [-1.27, 11.34, 18.88], [-5.76, 8.0, 17.87], [-5.95, 12.36, 17.69], [-3.6, 8.91, 18.16], [-7.79, 6.9, 18.53], [-4.41, 12.94, 19.17], [-6.59, 14.35, 7.17], [-8.6, 10.26, 8.5], [2.95, 6.08, 8.33], [-6.42, 9.43, 8.08], [0.67, 2.8, 8.06], [0.55, 6.17, 8.66], [-7.99, 12.26, 9.29], [5.72, 8.14, 10.05], [0.09, 4.11, 10.03], [-9.28, 8.92, 10.15], [3.47, 7.31, 10.17], [2.31, 4.09, 10.93], [-6.35, 10.19, 11.27], [2.89, 6.1, 12.15], [-8.65, 10.2, 12.12], [-6.32, 13.41, 12.1], [0.58, 6.94, 12.1], [0.58, 2.04, 12.92], [-8.06, 8.15, 13.31], [0.02, 4.05, 14.16], [-0.03, 0.02, 14.09], [2.28, 4.89, 14.07], [-8.02, 11.42, 14.04], [-9.22, 8.25, 14.98], [-6.37, 14.27, 15.19], [-8.6, 10.32, 16.01], [2.84, 6.0, 16.06], [-6.46, 9.37, 16.19], [0.64, 2.81, 16.15], [0.66, 6.14, 17.04], [-8.17, 12.19, 17.46], [-11.18, 8.03, 17.86], [0.13, 4.09, 17.98], [-9.37, 8.16, 19.19], [4.35, 7.12, 18.93], [2.1, 3.9, 19.07], [-0.83, 6.2, 7.17], [-2.84, 2.11, 8.5], [-2.81, 6.08, 8.33], [-0.66, 1.28, 8.08], [0.67, 10.95, 8.06], [-5.21, 6.17, 8.66], [-2.23, 4.12, 9.29], [-0.04, 8.14, 10.05], [-5.67, 4.11, 10.03], [2.24, 8.92, 10.15], [-2.29, 7.31, 10.17], [-3.45, 4.09, 10.93], [-0.59, 2.04, 11.27], [-2.87, 6.1, 12.15], [-2.89, 2.05, 12.12], [-0.56, 5.26, 12.1], [-5.18, 6.94, 12.1], [0.58, 10.18, 12.92], [3.46, 8.15, 13.31], [0.02, 12.2, 14.12], [-0.01, 8.14, 14.15], [-3.4, 4.9, 14.18], [-2.24, 3.24, 14.16], [2.34, 8.14, 15.03], [-0.55, 6.1, 15.37], [-2.81, 2.06, 16.25], [-2.78, 6.11, 16.18], [-0.56, 1.16, 16.23], [0.67, 10.98, 16.08], [-5.07, 6.07, 16.93], [-2.13, 3.84, 17.75], [-0.17, 8.08, 17.92], [-5.28, 4.16, 17.98], [1.69, 9.13, 18.76], [-2.32, 7.34, 18.2], [-3.49, 4.24, 19.31], [-3.91, 4.44, 36.03], [-1.38, 11.07, 35.97], [-3.44, 8.17, 35.63], [-0.96, 8.63, 35.26], [-4.84, 6.18, 34.48], [0.73, 11.0, 34.4], [-3.09, 8.65, 33.11], [-0.58, 9.15, 32.9], [-2.76, 6.07, 32.94], [-5.94, 4.62, 32.78], [-4.69, 6.39, 31.23], [-3.26, 8.41, 30.54], [-3.8, 4.59, 29.69], [-2.37, 6.61, 28.99], [-1.09, 8.41, 27.54], [-4.25, 7.0, 27.26], [-0.64, 12.1, 27.11], [-3.9, 4.43, 27.05], [-2.03, 10.14, 25.96], [-2.15, 6.94, 25.74], [-6.0, 4.53, 24.63], [-3.51, 4.98, 24.57], [0.1, 10.1, 24.48], [-3.07, 8.66, 24.14], [-1.73, 10.5, 22.72], [-6.12, 4.35, 21.93], [-0.83, 8.78, 21.18], [0.68, 10.74, 20.15], [-6.79, 6.48, 36.03], [-4.26, 13.11, 35.97], [-6.32, 10.21, 35.63], [-3.84, 10.66, 35.26], [-7.72, 8.22, 34.48], [-2.15, 13.04, 34.4], [-5.97, 10.69, 33.11], [-3.46, 11.19, 32.9], [-5.64, 8.1, 32.94], [-8.82, 6.65, 32.78], [-7.57, 8.43, 31.23], [-6.14, 10.45, 30.54], [-6.68, 6.62, 29.69], [-5.25, 8.65, 28.99], [-3.97, 10.45, 27.54], [-7.13, 9.04, 27.26], [-3.52, 14.14, 27.11], [-6.78, 6.47, 27.05], [-4.9, 12.17, 25.95], [-5.01, 8.97, 25.74], [-8.87, 6.56, 24.66], [-6.39, 7.03, 24.57], [-2.77, 12.12, 24.48], [-5.97, 10.68, 24.15], [-4.7, 12.5, 22.77], [-3.29, 14.48, 22.03], [-3.69, 10.77, 21.26], [-2.42, 12.82, 20.23], [-9.67, 8.51, 36.03], [4.38, 7.0, 35.97], [2.32, 4.1, 35.63], [-6.72, 12.7, 35.26], [0.92, 2.11, 34.48], [-5.03, 15.08, 34.4], [2.67, 4.58, 33.11], [-6.34, 13.23, 32.9], [-8.52, 10.14, 32.94], [-0.18, 0.54, 32.78], [1.07, 2.32, 31.23], [2.5, 4.34, 30.54], [-9.56, 8.66, 29.69], [-8.13, 10.68, 28.99], [-6.85, 12.49, 27.54], [1.51, 2.93, 27.26], [5.12, 8.03, 27.11], [-9.66, 8.5, 27.05], [3.73, 6.06, 25.96], [-7.9, 11.0, 25.75], [-0.25, 0.45, 24.65], [-9.28, 9.06, 24.57], [-5.66, 14.17, 24.49], [2.66, 4.57, 24.16], [3.96, 6.37, 22.82], [5.32, 8.4, 21.96], [-6.7, 12.77, 21.32], [-5.28, 14.82, 20.27], [-1.03, 2.4, 36.03], [1.5, 9.04, 35.97], [-0.56, 6.14, 35.63], [1.92, 6.59, 35.26], [-1.96, 4.15, 34.48], [3.61, 8.97, 34.4], [-0.21, 6.62, 33.11], [2.3, 7.12, 32.9], [0.12, 4.03, 32.94], [-3.06, 2.58, 32.78], [-1.81, 4.36, 31.23], [-0.38, 6.38, 30.54], [-0.92, 2.55, 29.69], [0.51, 4.57, 28.99], [1.79, 6.38, 27.54], [-1.37, 4.97, 27.26], [2.24, 10.07, 27.11], [-1.02, 2.39, 27.05], [0.84, 8.1, 25.95], [0.74, 4.9, 25.75], [-3.12, 2.48, 24.66], [-0.63, 2.95, 24.57], [2.96, 8.05, 24.49], [-0.22, 6.6, 24.15], [1.02, 8.43, 22.79], [2.5, 10.35, 22.0], [1.9, 6.56, 21.3], [3.16, 8.41, 20.43]], "relaxed_positions_A": [[-6.59, 6.2, 7.17], [-2.84, 10.26, 8.5], [-8.57, 6.08, 8.33], [-0.66, 9.43, 8.08], [-5.09, 10.95, 8.06], [-5.21, 14.32, 8.66], [-2.23, 12.26, 9.29], [-5.8, 8.14, 10.05], [-5.67, 12.26, 10.03], [-3.52, 8.92, 10.15], [-8.05, 7.31, 10.17], [-3.45, 12.24, 10.93], [-0.59, 10.19, 11.27], [-2.87, 14.25, 12.15], [-2.89, 10.2, 12.12], [-6.32, 5.26, 12.1], [-5.18, 15.08, 12.1], [-5.18, 10.18, 12.92], [-2.3, 8.15, 13.31], [-5.73, 12.21, 14.09], [-5.81, 8.11, 14.12], [-3.42, 13.04, 14.18], [-2.29, 11.36, 14.24], [-3.56, 8.14, 14.89], [-6.37, 6.01, 15.37], [-3.0, 10.05, 16.13], [-8.56, 6.25, 16.11], [-0.63, 9.41, 16.15], [-5.16, 10.99, 16.14], [-5.04, 14.24, 16.72], [-1.27, 11.36, 18.86], [-5.79, 8.0, 17.89], [-5.94, 12.31, 17.75], [-3.61, 8.9, 18.15], [-7.78, 6.92, 18.54], [-4.38, 12.95, 19.17], [-6.59, 14.35, 7.17], [-8.6, 10.26, 8.5], [2.95, 6.08, 8.33], [-6.42, 9.43, 8.08], [0.67, 2.8, 8.06], [0.55, 6.17, 8.66], [-7.99, 12.26, 9.29], [5.72, 8.14, 10.05], [0.09, 4.11, 10.03], [-9.28, 8.92, 10.15], [3.47, 7.31, 10.17], [2.31, 4.09, 10.93], [-6.35, 10.19, 11.27], [2.89, 6.1, 12.15], [-8.65, 10.2, 12.12], [-6.32, 13.41, 12.1], [0.58, 6.94, 12.1], [0.58, 2.04, 12.92], [-8.06, 8.15, 13.31], [0.01, 4.05, 14.17], [-0.01, 0.01, 14.08], [2.28, 4.9, 14.06], [-8.02, 11.42, 14.03], [-9.2, 8.26, 14.99], [-6.38, 14.28, 15.21], [-8.58, 10.31, 16.03], [2.83, 6.03, 16.07], [-6.45, 9.38, 16.2], [0.69, 2.8, 16.18], [0.62, 6.05, 17.07], [-8.16, 12.23, 17.43], [-11.15, 8.05, 17.87], [0.13, 4.01, 18.08], [-9.35, 8.18, 19.21], [4.37, 7.15, 18.93], [2.16, 3.93, 19.08], [-0.83, 6.2, 7.17], [-2.84, 2.11, 8.5], [-2.81, 6.08, 8.33], [-0.66, 1.28, 8.08], [0.67, 10.95, 8.06], [-5.21, 6.17, 8.66], [-2.23, 4.12, 9.29], [-0.04, 8.14, 10.05], [-5.67, 4.11, 10.03], [2.24, 8.92, 10.15], [-2.29, 7.31, 10.17], [-3.45, 4.09, 10.93], [-0.59, 2.04, 11.27], [-2.87, 6.1, 12.15], [-2.89, 2.05, 12.12], [-0.56, 5.26, 12.1], [-5.18, 6.94, 12.1], [0.58, 10.18, 12.92], [3.46, 8.15, 13.31], [0.04, 12.2, 14.14], [-0.01, 8.13, 14.17], [-3.41, 4.93, 14.19], [-2.25, 3.25, 14.2], [2.35, 8.11, 15.04], [-0.59, 6.05, 15.41], [-2.74, 2.03, 16.24], [-2.84, 6.22, 16.09], [-0.5, 1.14, 16.19], [0.74, 10.93, 16.1], [-5.05, 6.06, 16.95], [-1.94, 3.08, 18.31], [-0.25, 8.0, 17.93], [-5.21, 4.12, 17.98], [1.5, 9.04, 18.87], [-2.38, 7.28, 18.15], [-3.45, 4.13, 19.34], [-3.9, 4.46, 36.08], [-1.37, 11.1, 36.03], [-3.43, 8.2, 35.68], [-0.95, 8.65, 35.31], [-4.83, 6.21, 34.54], [0.74, 11.03, 34.45], [-3.08, 8.68, 33.16], [-0.57, 9.18, 32.95], [-2.75, 6.09, 32.99], [-5.94, 4.64, 32.83], [-4.68, 6.42, 31.28], [-3.25, 8.44, 30.59], [-3.79, 4.61, 29.74], [-2.37, 6.63, 29.05], [-1.08, 8.44, 27.59], [-4.25, 7.03, 27.31], [-0.63, 12.13, 27.17], [-3.89, 4.45, 27.1], [-2.02, 10.15, 26.0], [-2.14, 6.94, 25.79], [-6.01, 4.52, 24.68], [-3.52, 4.98, 24.62], [0.1, 10.11, 24.52], [-3.08, 8.67, 24.19], [-1.76, 10.49, 22.78], [-6.12, 4.35, 21.98], [-0.88, 8.76, 21.25], [0.59, 10.74, 20.22], [-6.78, 6.5, 36.08], [-4.25, 13.13, 36.03], [-6.31, 10.23, 35.68], [-3.83, 10.69, 35.31], [-7.71, 8.24, 34.54], [-2.14, 13.06, 34.45], [-5.96, 10.72, 33.16], [-3.45, 11.21, 32.95], [-5.63, 8.13, 32.99], [-8.82, 6.68, 32.83], [-7.56, 8.45, 31.28], [-6.13, 10.47, 30.59], [-6.67, 6.65, 29.74], [-5.25, 8.67, 29.05], [-3.96, 10.47, 27.59], [-7.13, 9.06, 27.31], [-3.51, 14.16, 27.17], [-6.77, 6.49, 27.1], [-4.91, 12.2, 25.99], [-5.01, 8.98, 25.8], [-8.89, 6.56, 24.7], [-6.4, 7.02, 24.62], [-2.78, 12.14, 24.52], [-5.96, 10.69, 24.2], [-4.7, 12.52, 22.81], [-3.27, 14.48, 22.04], [-3.71, 10.77, 21.3], [-2.41, 12.77, 20.3], [-9.66, 8.54, 36.08], [4.39, 7.02, 36.03], [2.33, 4.12, 35.68], [-6.71, 12.72, 35.31], [0.93, 2.13, 34.54], [-5.02, 15.1, 34.45], [2.68, 4.61, 33.16], [-6.33, 13.25, 32.95], [-8.51, 10.16, 32.99], [-0.18, 0.57, 32.83], [1.08, 2.34, 31.28], [2.51, 4.36, 30.59], [-9.55, 8.68, 29.74], [-8.13, 10.71, 29.05], [-6.84, 12.51, 27.59], [1.51, 2.95, 27.31], [5.13, 8.05, 27.17], [-9.65, 8.53, 27.1], [3.74, 6.08, 26.0], [-7.9, 11.02, 25.79], [-0.26, 0.45, 24.67], [-9.29, 9.06, 24.62], [-5.66, 14.19, 24.52], [2.66, 4.59, 24.2], [3.96, 6.39, 22.82], [5.32, 8.41, 21.98], [-6.68, 12.79, 21.35], [-5.28, 14.81, 20.28], [-1.02, 2.43, 36.08], [1.51, 9.06, 36.03], [-0.55, 6.16, 35.68], [1.93, 6.61, 35.31], [-1.95, 4.17, 34.54], [3.62, 8.99, 34.45], [-0.2, 6.64, 33.16], [2.31, 7.14, 32.95], [0.13, 4.05, 32.99], [-3.06, 2.6, 32.83], [-1.8, 4.38, 31.28], [-0.37, 6.4, 30.59], [-0.91, 2.57, 29.74], [0.51, 4.6, 29.05], [1.8, 6.4, 27.59], [-1.37, 4.99, 27.31], [2.25, 10.09, 27.17], [-1.01, 2.42, 27.1], [0.84, 8.12, 25.99], [0.74, 4.91, 25.8], [-3.13, 2.48, 24.69], [-0.65, 2.95, 24.62], [2.96, 8.06, 24.53], [-0.21, 6.61, 24.2], [1.02, 8.44, 22.8], [2.5, 10.35, 22.03], [1.96, 6.63, 21.29], [3.19, 8.54, 20.37]], "largest_force_eV_per_A": 0.067}, "notes_on_the_results": {"warnings": ["The joined cell has rearranged, moving an atom of S in CuS₂ by 2.0 Å, and another search could end elsewhere.", "The crystals have begun to react or mix, and the values include that. These atoms have lost at least half of their shortest bonds to their own crystal, and are bonded to the other: 4 S of CuS₂ (from S to Ti)."]}, "run_times": ["structure search with the learned potential PET-MAD and D3 (220 atoms): 521 s on 16 vCPUs (Intel Xeon).", "r²SCAN+rVV10 relaxation of a slab in our DFT code, 7 runs (108 to 220 atoms): 61 to 2,171 s each on 16 vCPUs (AMD EPYC, Intel Xeon).", "r²SCAN+rVV10 single point of a slab in our DFT code, 3 runs (220 atoms): 254 to 383 s each on 60 vCPUs (AMD EPYC, Intel Xeon).", "r²SCAN+rVV10 single point of a slab in our DFT code, 4 runs (108 to 112 atoms): 119 to 248 s each on 16 vCPUs (AMD EPYC, Intel Xeon)."]}